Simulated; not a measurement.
{"formula": "Ce3CCl5", "space_group": "C2/c", "property": "band gap and magnetic moments under pressure", "method": {"name": "r²SCAN+U (U = 1 eV on Ce), from cells of slightly less and more volume with the shape and atoms relaxed, at 0 K", "program": "dft", "known_error": "In our tests of r²SCAN on nine mostly stiff crystals without moments, the gap's dE/d ln V was on average 1.0 eV from the measured one and its dE/dP 7 meV per GPa, though a soft crystal's error per GPa can be many times that, and those tests say nothing of a magnet's slopes."}, "notes": ["The remaining notes are on the crystal's structure and ground state.", "In our tests on UO₂, CeO₂ and CeF₃, the gap in r²SCAN+U was about 1 to 3 eV too narrow (against the measured gaps in Chen and Kaltsoyannis, J. Phys. Chem. C 126, 11426, 2022; Lukens et al., Chemical Science, 2023; and Itoh et al., Journal of Luminescence, 2009).", "r²SCAN+U can choose the wrong magnetic order, or give one to a crystal that really has none."], "caution": "Some of these results are doubtful; see the notes after them.", "structure": {"cell": {"a": 14.031, "b": 8.739, "c": 15.887, "beta": 97.55}, "sites": [["Ce", "8f", 0.1274, 0.0864, 0.437], ["Ce", "8f", 0.1423, 0.3555, 0.9538], ["Ce", "8f", 0.2178, 0.3727, 0.2026], ["C", "8f", 0.2293, 0.1187, 0.9292], ["Cl", "8f", 0.0182, 0.137, 0.5814], ["Cl", "8f", 0.0246, 0.3737, 0.0987], ["Cl", "8f", 0.1268, 0.0897, 0.2562], ["Cl", "8f", 0.1325, 0.3528, 0.7645], ["Cl", "8f", 0.2391, 0.3601, 0.4051]], "relaxed_in": "r²SCAN+U (U = 1 eV on Ce)", "starting_structure": "a calculated one from the Materials Project"}, "values": {"gap_slope_with_pressure_meV_per_GPa": null, "gap_slope_with_log_volume_eV": null, "least_direct_gap_slope_with_log_volume_eV": null, "log_moment_slope_with_log_volume": null, "hydrostatic_bulk_modulus_GPa": null}, "ground_state": {"method": "r²SCAN+U", "program": "dft", "energy_above_hull_meV_per_atom": 0, "band_gap_eV": 1.44, "magnetic_order": "ferromagnetic", "kind_of_order_is_decided_in_this_method": false}, "notes_on_the_results": {"notes": ["Under pressure the cell's shape doesn't follow smoothly, so the numbers that follow may be far off, and don't count as results. With 2% less and more volume (steps of 0.02 in ln V), and the shape and atoms relaxed, in the same magnetic order, the pressure changes by +0.67 and −0.60 GPa, which is a bulk modulus of 31.8 GPa. Each 1% of volume changes a by 0.33%, b by 0.31% and c by 0.34%, and the angles too. The r²SCAN+U gap changes by −80 meV when squeezed and by −43 meV when stretched. Those make no single slope. The squeezed side alone gives a dE/d ln V of 3.99 eV and the stretched side −2.13, and neither counts as a result. The least direct gap changes by −89 meV when squeezed and by −53 meV when stretched. Those make no single slope. The squeezed side alone gives a dE/d ln V of 4.47 eV and the stretched side −2.63, and neither counts as a result. The integral of the spin density's size, which is 0.37 μB per atom, changes by −0.48% when squeezed and by −0.47% when stretched, but some spins turn over, so no slope is given.", "Its elastic constants didn't settle whether the structure is mechanically stable, and these results are for it with its symmetry kept.", "The remaining notes are on the crystal's structure and ground state.", "The magnetic order is undecided, since the runs disagree on how the lowest states rank."]}, "run_times": {"this_property": ["r²SCAN+U relaxation in a fixed cell, with its SCF unconverged, 8 runs (36 atoms, 42 k-points, spin-polarised): 7.2 to 14 min each on 16 vCPUs, summing to 85 min.", "r²SCAN+U relaxation in a fixed cell, 8 runs (36 atoms, 42 k-points, spin-polarised): from 36 min to 2.9 h (both of those: 5 steps) on 32 vCPUs, summing to 14 h.", "r²SCAN+U relaxation in a fixed cell (36 atoms, 42 k-points, spin-polarised, 6 steps): 30 min on 16 vCPUs (AMD EPYC).", "r²SCAN+U single point with band energies, 3 runs (36 atoms, 42 k-points, spin-polarised): from 7.3 min to 23 min (both of those: bands at 34 k-points) on 16 vCPUs, summing to 50 min.", "Together these used 479 vCPU-hours."]}}